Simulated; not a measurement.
{"formula": "Ti3Nb", "space_group": "Pmmn", "property": "magnetic ground state among collinear orders", "method": {"name": "r²SCAN", "program": "dft", "known_error": "On metals with no moment on V to Ni or in an f shell in our tests, it told rightly whether a magnet has a net moment or is an antiferromagnet in 4 of 7, gave moments to 7 of 18 that have no magnetic order, and made weak magnets' moments several times too large. Its competing phases and elements may have used any of our builds. Put on one zero, their energies agreed within 0.13 meV per atom in nine of ten, but about one magnetic run in fifty ended in another state."}, "values": {"magnetic_order": "none", "kind_of_order_is_decided_in_this_method": true, "net_moment_μB_per_formula_unit": 0.0}, "structure": {"origin_choice": 2, "cell": {"a": 4.716, "b": 5.626, "c": 5.257}, "sites": [["Ti", "2a", 0.25, 0.25, 0.1435], ["Ti", "4e", 0.25, 0.0013, 0.6385], ["Nb", "2b", 0.25, 0.75, 0.1254]], "relaxed_in": "r²SCAN", "starting_structure": "a calculated one from the Open Quantum Materials Database"}, "ground_state": {"method": "r²SCAN", "program": "dft", "energy_above_hull_meV_per_atom": 70}, "notes_on_the_results": {"notes": ["No lower state came from starting with parallel or opposed spins."]}}